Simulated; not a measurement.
{"formula": "Sc4Pd3Cu", "space_group": "P4/mmm", "property": "surface energy and work function", "of": {"face": "(1 0 0)", "terminations": ["half a plane of Sc, with Pd3Cu at 1.65 Å beneath it as cut", "half a plane of Sc, with Pd3Cu at 1.64 Å beneath it as cut"]}, "method": {"name": "r²SCAN on a slab", "program": "dft", "known_error": "In our r²SCAN tests, work functions were 0.2 eV too low on average and up to 0.7 (37 faces of 16 crystals), and five elements' mean surface energies within 21% of measurement; compounds' are untested."}, "notes": ["The surface stress is rough: in our test on one face of a metal, it went from 0.8 to 1.9 N/m with the mesh and the thickness.", "The cut leaves half of one plane on each side, and a face that ends in a whole plane can have very different values.", "The slab's two sides differ, so its energy and stress are their means, and any pair of numbers is in the order of the terminations.", "The slab is bare and stoichiometric. A learned potential (PET-OMat) chose its cut and starting positions, from which r²SCAN relaxed it, with its middle held. A reconstruction may have been missed, and no other thickness was tried."], "structure": {"cell": {"a": 3.291, "c": 13.032}, "sites": [["Sc", "2g", 0, 0, 0.126], ["Sc", "2g", 0, 0, 0.3782], ["Pd", "1c", 0.5, 0.5, 0], ["Pd", "2h", 0.5, 0.5, 0.2494], ["Cu", "1d", 0.5, 0.5, 0.5]], "relaxed_in": "r²SCAN", "starting_structure": "a calculated one from the Alexandria database", "slab": {"atoms": 32, "thickness_A": 13.2, "surface_cell": {"a": 3.29, "b": 13.03, "gamma": 90.0}}}, "values": {"mean_surface_energy_J_per_m2": 1.8, "work_function_eV": [3.23, 3.15], "mean_tensile_surface_stress_averaged_over_directions_N_per_m": 0.8, "outer_atoms_move_out_from_slab_middle_A": [{"Sc": -0.18}, {"Sc": -0.14}]}, "ground_state": {"method": "r²SCAN", "program": "dft", "energy_above_hull_meV_per_atom": 0, "magnetic_order": "none"}, "notes_on_the_results": {"notes": ["The cut breaks 28.0 Sc–Pd (2.83 to 2.87 Å), 14.0 Sc–Sc (3.29 Å), 9.3 Sc–Cu (2.82 Å), 7.0 Pd–Pd (3.29 Å) and 2.3 Cu–Cu (3.29 Å) bonds per nm², for the two new faces together.", "Another cut of this face gives 1.69 J/m², as the mean of its two sides.", "Another cut of this face gives 1.82 J/m²."]}, "run_times": {"this_property": ["The learned potential PET-OMat, first guess at the structure, which DFT may not use (8 atoms): 10 s on 4 vCPUs (AMD EPYC).", "The learned potential PET-OMat, screening and relaxations of candidate slabs, 4 runs (at most 112 atoms): from 35 s (1 face) to 3.5 min (15 faces) on 16 vCPUs (AMD EPYC), summing to 5.6 min.", "r²SCAN relaxation in a fixed cell (40 atoms, 24 k-points, cell with vacuum, 4 steps): 2.4 min on 4 vCPUs (Intel Xeon Platinum 8488C).", "r²SCAN single point, 2 runs: 48 s (8 atoms, 1,680 k-points) and 6.1 min (40 atoms, 60 k-points, cell with vacuum) on 4 vCPUs.", "r²SCAN relaxation in a fixed cell, 2 runs (8 atoms, 121 k-points, cell with vacuum): 33 s (4 steps) and 44 s (6 steps) on 4 vCPUs (Intel Xeon).", "r²SCAN relaxation in a fixed cell, 3 runs (32 atoms, 33 k-points, cell with vacuum, 4 steps): 44 to 68 s each on 16 vCPUs (Intel Xeon), summing to 2.6 min.", "r²SCAN single point, 4 runs (8 atoms): from 35 s (1,445 k-points) to 73 s (1,700 k-points) on 4 vCPUs (Intel Xeon), summing to 3.3 min.", "r²SCAN single point, 3 runs (32 atoms, 85 k-points, cell with vacuum): 92 s to 3.0 min each on 16 vCPUs (Intel Xeon), summing to 6.1 min.", "Together these used 4.7 vCPU-hours.", "These runs were for 6 cuts of its faces together."]}}